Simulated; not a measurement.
{"formula": "Ag2ZrSn", "space_group": "P4/mmm", "property": "Mössbauer parameters", "of": {"nucleus": "119Sn"}, "method": {"name": "r²SCAN", "program": "dft", "known_error": "In our tests its isomer shifts missed 27 measured ones by 0.12 mm/s on average, and its splittings were typically a quarter off, and too large for tin(II)."}, "notes": ["The parameters are for atoms at rest. Velocities are for the γ ray of 23.87 keV. The splitting has the sign of eQVzz, for the excited level's tabulated quadrupole moment Q of −132 mb (Stone, IAEA, INDC(NDS)-0833, 2021).", "The isomer shift is against CaSnO₃ or SnO₂, from the density at the nucleus by a straight line that is fitted to the measured shifts of 27 sites. How well it ranks similar crystals hasn't been tested.", "Spin–orbit coupling is left out, which can move the gradients at and beside Sn. In our tests it moved some heavy elements' by next to nothing, and Bi's in Bi₂Se₃ by over half."], "structure": {"cell": {"a": 4.147, "c": 4.659}, "sites": [["Ag", "2e", 0, 0.5, 0.5], ["Zr", "1a", 0, 0, 0], ["Sn", "1c", 0.5, 0.5, 0]], "relaxed_in": "r²SCAN", "starting_structure": "a calculated one from the Alexandria database"}, "values": {"sites": {"Sn": {"isomer_shift_mm_per_s": 1.91, "quadrupole_splitting_mm_per_s": -2.25, "Vzz_1e21_V_per_m2": 27.1, "asymmetry": 0, "Vzz_axis": "along c"}}}, "ground_state": {"method": "r²SCAN", "program": "dft", "energy_above_hull_meV_per_atom": 98, "magnetic_order": "none"}, "notes_on_the_results": {"notes": ["By Löwdin's projections, Sn's valence shell holds 1.46 s and 3.16 p electrons, of which the p orbital along the axis of Vzz holds 0.95 electrons, and the two across it 1.11 each on average. These counts move charge from anions to cations, so they compare only between sites with like neighbours, and to about 0.03 electron. In our tests an imbalance of under 0.2 electron followed the gradient poorly. In a few test crystals an s electron was worth about +3.6 mm/s of shift, and a p electron −0.4."]}, "run_times": {"this_property": ["r²SCAN single point with electric field gradients (4 atoms, 12,274 k-points): 17 s on 16 vCPUs (AMD EPYC).", "r²SCAN single point with electric field gradients (4 atoms, 4,704 k-points): 25 s on 4 vCPUs (AMD EPYC).", "r²SCAN single point (4 atoms, 2,592 k-points): 16 s on 4 vCPUs (AMD EPYC).", "Together these used 7.3 vCPU-minutes."]}}